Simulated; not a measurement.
{"formula": "LiPdF3", "space_group": "Immm", "property": "relaxed structure and formation energy", "method": {"name": "r²SCAN", "program": "dft", "known_error": "On oxides and halides in our tests, it missed measured formation enthalpies by 0.07 eV per atom and volumes by 1% on average. Its competing phases and elements may have used any of our builds. Put on one zero, their energies agreed within 0.13 meV per atom in nine of ten, but about one magnetic run in fifty ended in another state."}, "notes": ["The hull is built from a list of measured and predicted phases of these elements, in the same method. Most of those were relaxed by a learned potential and then loosely by DFT, which in a few left the potential's cell as it was.", "In our tests the cohesive energies of 22 transition metals missed by 0.4 eV per atom on average, and a compound carries its elements' errors in proportion.", "A label such as F1 counts that element's sites, in the structure's order.", "The formation energy is relative to bcc Li, fcc Pd (ferromagnetic in r²SCAN, unlike the real metal; the moments lower that metal by about 10 meV per Pd atom) and F₂ molecules."], "caution": "Some of these results are doubtful; see the notes after them.", "values": {"formation_energy_eV_per_atom": -2.05, "energy_above_hull_meV_per_atom": 66, "cohesive_energy_eV_per_atom": 3.71, "band_gap_eV": 0.17, "gap_is_direct": false, "least_direct_gap_eV": 0.44, "density_g_per_cm3": 4.59, "volume_Å3_per_atom": 12.33, "magnetic_order": "none", "dimensions_of_bonding": 3, "is_polar": false, "nearest_neighbours_Å": {"Li–F": 1.93, "Pd–F": 1.94}, "neighbours": {"Li": "5 F (1 at 1.93 and 4 at 1.98 Å) [LiF₅ square pyramid]", "Pd": "4 F (2 at 1.94 and 2 at 2.03 Å) and 2 Pd at 2.96 Å [PdF₄ square, angles 83 to 94°]", "F1": "1 Li at 1.93 Å and 2 Pd at 2.03 Å", "F2": "1 Pd at 1.94 Å and 2 Li at 1.98 Å"}, "shortest_distances_of_other_pairs_Å": {"Li–Li": 2.96, "Li–Pd": 3.49}, "lowest_mixture_of_other_formulas": [{"formula": "PdF2", "space_group": "Pa-3", "share_of_atoms": 0.6, "formation_energy_eV_per_atom": -1.412, "structure_is_from": "the Materials Project"}, {"formula": "LiF", "space_group": "Fm-3m", "share_of_atoms": 0.4, "formation_energy_eV_per_atom": -3.171, "structure_is_from": "the Materials Project"}], "energy_above_that_mixture_meV_per_atom": 66}, "structure": {"cell": {"a": 2.957, "b": 8.364, "c": 9.967}, "sites": [["Li", "4i", 0, 0, 0.328], ["Pd", "4g", 0, 0.1826, 0], ["F", "4i", 0, 0, 0.1347], ["F", "8l", 0, 0.3488, 0.1364]], "relaxed_in": "r²SCAN", "before_relaxation": {"source": "a calculated one from the Alexandria database", "space_group": "C2/m", "cell": {"a": 10.524, "b": 8.594, "c": 2.953, "beta": 104.41}, "sites": [["Li", "4i", 0.1736, 0, 0.676], ["Pd", "4g", 0, 0.3151, 0], ["F", "4i", 0.369, 0, 0.864], ["F", "8j", 0.1361, 0.1498, 0.1415]]}}, "notes_on_the_results": {"notes": ["DFT reaches this structure both by itself and after a learned potential has taken the relaxation's first steps. No distortion of lower symmetry was looked for, except any that an order of spins or orbitals brings, so the crystal may be unstable against one.", "With a gap as narrow as this crystal's, r²SCAN can put the wrong valley lowest, as it does in Ge.", "The crystal's relaxation began in space group C2/m with 10 atoms in the primitive cell, and ended within 0.03 Å of the higher symmetry of space group Immm.", "Through its 5 F, Li shares edges with 2 Li, and corners with 6 Pd. Through its 4 F, Pd shares an edge with 1 Pd, and corners with 6 Li.", "Another structure of this formula, one built by analogy in space group R-3, lies 35 meV per atom below the crystal. That structure has a formation energy of −2.085 eV per atom and 12.2 Å³ per atom, and is listed with 10 atoms in its primitive cell. On its own mesh of k-points, that structure's gap is 2.1 eV in r²SCAN (a full calculation may find another magnetic order, and a gap that differs by about 1 eV).", "The PdF₂ in the mixture lies 2 meV per atom below its usual form, which is in space group P4_2/mnm (COD 2310524).", "No moments survive from a start with parallel spins.", "The band gap is indirect, from the zone-boundary point k = (0.5, 0, 0.5) to Γ. The least direct gap lies at the zone-boundary point k = (0.5, 0, 0.5). Here k is in the reciprocal axes of the conventional cell.", "In r²SCAN, a gap as narrow as this crystal's is often half the real one, or less."]}, "run_times": {"relaxation_and_ground_state": ["The learned potential PET-MAD, first guess at the structure, which DFT may not use (10 atoms): 11 s on 4 vCPUs (Intel Xeon).", "r²SCAN single point, 6 runs (10 atoms): from 10 s (180 k-points, light settings) to 31 s (360 k-points) on 4 vCPUs (Intel Xeon), summing to 2.2 min.", "r²SCAN relaxation, 3 runs (10 atoms): from 7 s (112 k-points, 6 steps) to 37 s (324 k-points, 12 steps) on 16 vCPUs (Intel Xeon), summing to 53 s.", "r²SCAN single point with band energies (10 atoms, 192 k-points, bands at 265 k-points): 13 s on 16 vCPUs (Intel Xeon).", "r²SCAN single point with band energies (10 atoms, 192 k-points, bands at 49 k-points): 12 s on 4 vCPUs (Intel Xeon).", "Together these used 28 vCPU-minutes."]}}